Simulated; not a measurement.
{"formula": "ScTi5Sn3", "space_group": "P6_3/mcm", "property": "altermagnetism and spin splitting", "method": {"name": "r²SCAN", "program": "dft", "known_error": "Its classing of a given order agreed with a second analysis for all 137 antiferromagnets in our tests, so it is as sure as the calculated order and structure."}, "notes": ["The values leave out spin–orbit coupling.", "The remaining notes are on the crystal's structure and ground state.", "r²SCAN can give a metal moments that are too large, or that the real one lacks, and can choose the wrong order."], "caution": "The crystal's structure or ground state is in some doubt; see the notes after the results.", "structure": {"cell": {"a": 8.283, "c": 5.746}, "sites": [["Sc", "2b", 0, 0, 0], ["Ti", "4d", "1/3", "2/3", 0], ["Ti", "6g", 0.3399, 0, 0.25], ["Sn", "6g", 0.6671, 0, 0.25]], "relaxed_in": "r²SCAN", "starting_structure": "a calculated one from the Alexandria database"}, "values": {"is_altermagnet": false, "largest_spin_moment_within_a_sphere_μB": 0.84}, "ground_state": {"method": "r²SCAN", "program": "dft", "energy_above_hull_meV_per_atom": 71, "magnetic_order": "antiferromagnetic"}, "notes_on_the_results": {"notes": ["In the calculated order, spins are opposed in half of the Ti1–Ti1 pairs at 2.87 Å and in all of the Ti1–Ti2 pairs at 3.09 Å. An element's sites are numbered as they come in the structure. The real crystal's pattern can be another.", "It isn't an altermagnet, since a translation takes one spin's atoms to the other's, which makes the two spins' bands the same at every k-point. None of the orders that were searched is one.", "The remaining notes are on the crystal's structure and ground state.", "In its magnetic order, a distortion shifts atoms by up to 0.03 Å, which is averaged out in the structure that is given."]}}